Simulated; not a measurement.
{"formula": "SrZn2Ti2O7", "space_group": "Imm2", "property": "spontaneous polarisation and its reversal", "method": {"name": "r²SCAN, by the Berry phase along a path from a relaxed non-polar structure, at 0 K", "program": "The DFT code, with our own scripts for that structure, the path, the branch and the barrier", "known_error": "In our tests on 22 ferroelectric phases, the polarisation at 0 K was typically 28% from the one measured at finite temperature and usually too high, by half or more in all five with barriers under 5 meV per atom. At worst it was 6.6 times the measured one in SrBi₂Ta₂O₉ and 3.5 times in Sn₂P₂S₆, or 1.9 and 2.3 times other published values, which we took up only after seeing those misses. No measurement tests the barrier or the field."}, "notes": ["The polarisation is the change from the reference, a non-polar structure halfway to the reversed crystal, on the one branch that the Berry phase follows over 7 points of a path from there to the crystal, which are interpolated and not relaxed. It is the charge that this route carries, and one that moves other atoms, or turns whole molecules, can give another size or the opposite sign.", "The reference was relaxed with its symmetry held, and is given with its own axes, origin and order of sites.", "The shifts of the crystal's sites run from the reference to the crystal, and are measured from the mean of the O atoms.", "The ideal field comes from the path's steepest slope of the energy against the polarisation, with the whole crystal turning over at once. Real crystals switch at far lower fields, by moving the walls between domains, if they don't break down first.", "References were sought only in the crystal's primitive cell. An antipolar order that needs a larger cell wasn't tried, and could lie far lower, even below the crystal.", "The remaining notes are on the crystal's structure and ground state.", "The gap in r²SCAN is typically 20 to 30% too narrow, by our tests."], "caution": "Some of these results are doubtful; see the notes after them.", "structure": {"cell": {"a": 3.667, "b": 16.133, "c": 4.933}, "sites": [["Sr", "2a", 0, 0, 0], ["Zn", "4d", 0, 0.2736, 0.4591], ["Ti", "4d", 0, 0.3876, 0.9656], ["O", "2b", 0, 0.5, 0.8488], ["O", "4d", 0, 0.1179, 0.3637], ["O", "4d", 0, 0.2668, 0.8646], ["O", "4d", 0, 0.3928, 0.3286]], "relaxed_in": "r²SCAN", "starting_structure": "a calculated one from the Alexandria database"}, "values": {"spontaneous_polarisation_μC_per_cm2": 98.7, "switching_barrier_upper_bound_meV_per_atom": 23.3, "polar_well_depth_upper_bound_meV_per_atom": 20.4, "ideal_switching_field_upper_bound_MV_per_cm": 13.6, "its_components_along_the_axes_μC_per_cm2": {"c": 98.7}, "quanta_between_branches_μC_per_cm2": {"c": 54.2}, "shifts_along_the_polarisation_Å": {"Sr": 0.73, "Zn": 0.53, "Ti": 0.56, "O1": -0.02, "O2": 0.06, "O3": 0.06, "O4": -0.11}, "reference_band_gap_eV": 2.02, "reference_energy_above_the_crystal_meV_per_atom": 20.4, "reference_structure": {"space_group": "Immm", "cell": {"a": 3.832, "b": 4.042, "c": 17.483}, "sites": [["Sr", "2a", 0, 0, 0], ["Zn", "4j", 0.5, 0, 0.229], ["Ti", "4i", 0, 0, 0.391], ["O", "2c", 0.5, 0.5, 0], ["O", "4i", 0, 0, 0.2735], ["O", "4j", 0.5, 0, 0.1109], ["O", "4j", 0.5, 0, 0.392]]}}, "ground_state": {"method": "r²SCAN", "program": "dft", "energy_above_hull_meV_per_atom": 56, "magnetic_order": "none"}, "notes_on_the_results": {"notes": ["The path has a hump, 56% of the way from the crystal to the reference. It may be far smaller or absent on a better path, and another route could be easier. Without the hump, the barrier would be the reference's own height.", "The path has a gap at every point that was calculated.", "The search went on to far references, which take a large shear, or a shift of over 1.2 Å for some atom or 0.56 Å as a root mean square. Their paths' values are printed only for comparison, since a real crystal may well not switch by so long a route.", "A far one, in space group Immm, lies 230 meV per atom above the crystal. Its unrelaxed path's barrier is 1178 meV per atom, and it carries 63.8 μC/cm².", "Of three far references that were found, DFT was given only the nearest two."]}, "run_times": {"this_property": ["r²SCAN relaxation, 5 runs (12 atoms): from 11 s (64 k-points, 2 steps) to 1.9 min (72 k-points, 19 steps) on 4 vCPUs (Intel Xeon), summing to 3.5 min.", "r²SCAN relaxation, 3 runs (12 atoms): from 6 s (288 k-points, 2 steps) to 23 s (140 k-points, 7 steps) on 16 vCPUs, summing to 45 s.", "r²SCAN single point (12 atoms, 320 k-points): 10 s on 4 vCPUs (Intel Xeon).", "r²SCAN single point with band energies, 4 runs (12 atoms, 64 k-points): from 6 s (bands at 17 k-points) to 20 s (bands at 96 k-points) on 4 vCPUs (Intel Xeon), summing to 41 s.", "r²SCAN single point with band energies (12 atoms, 64 k-points, bands at 146 k-points): 6 s on 16 vCPUs (Intel Xeon).", "r²SCAN single point with Berry-phase polarisation, 8 runs (12 atoms): from 22 s to 45 s (both of those: 8×8×8 k-mesh) on 4 vCPUs (Intel Xeon), summing to 4.0 min.", "r²SCAN single point with Berry-phase polarisation, 9 runs (12 atoms, 500 k-points): 11 to 27 s each on 16 vCPUs (Intel Xeon), summing to 2.9 min.", "The learned potential PET-OMat, screening of polarisation-switching paths (12 atoms, 3 paths): 30 s on 4 vCPUs (Intel Xeon).", "Together these used 95 vCPU-minutes."]}}